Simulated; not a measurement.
{"formula": "Ca2Ir2Ge2C", "space_group": "C2/m", "property": "optical response and colour of a metal", "method": {"name": "r²SCAN", "program": "dft", "known_error": "In our tests on 21 metals, its reflectance near 633 nm missed the measured one by 4 percentage points in the median, but by 19 to 28 in copper, TiN and AuAl₂, and in an earlier test by 38 in VN."}, "notes": ["The spectrum is that of independent particles, without local fields or spin–orbit coupling. The free electrons' damping isn't calculated, but taken as 0.1 eV. The transitions between bands are smeared by 0.1 eV, and their lifetimes, which would smooth peaks and dips, are left out.", "A reflectance is a flat surface's at normal incidence, and the colour is that of its mirror reflection in daylight. They and ε are means over polarisations. The film is free-standing and has that mean ε, and the sunlight is AM1.5G. The sphere is far smaller than the wavelength, and a value for a range is a mean over photon energy. The dip is the lowest clear local minimum from 390 to 750 nm, and its place is only rough.", "The lowest plasmon is taken as the first energy at which ε₁ rises through zero with an ε₂ under 2, or under 5 if that zero is sharp. The strongest peak of energy loss can lie far higher. Over 8 eV ε₁ often grazes zero, so the plasmon can be many eV wide, and another zero could have counted. Its energy hasn't been tested against measurement."], "structure": {"cell": {"a": 11.197, "b": 4.129, "c": 7.087, "beta": 128.95}, "sites": [["Ca", "4i", 0.4354, 0, 0.7042], ["Ir", "4i", 0.1929, 0, 0.0825], ["Ge", "4i", 0.156, 0, 0.6976], ["C", "2a", 0, 0, 0]], "relaxed_in": "r²SCAN", "starting_structure": "a calculated one from the Alexandria database"}, "values": {"unscreened_plasma_energy_of_free_electrons_eV": 3.46, "least_unscreened_plasma_energy_over_polarisations_eV": 2.04, "polarisation_of_plasmon_and_onset": "in the direction in which the crystal conducts best", "lowest_plasmon_eV": 13.92, "interband_onset_eV": null, "reflectance_percent": {"450 nm": 42, "550 nm": 39, "633 nm": 41, "650 nm": 41}, "permittivity_at_633_nm": {"ε1": 4.2, "ε2": 13}, "dip_in_reflectance": {"wavelength_nm": 520, "reflectance_percent": 38}, "interband_ε2": {"0.5 eV": 30, "0.75 eV": 26, "1 eV": 20, "1.25 eV": 18, "1.5 eV": 16, "2 eV": 13, "3 eV": 12, "5 eV": 7.6}, "colour_CIELAB": {"L*": 69, "a*": 4, "b*": -2, "C*": 4}, "sunlight_absorbed_by_an_opaque_piece_percent": 52, "daylight_through_a_10_nm_film_percent": 36, "width_of_hyperbolic_range_eV": 0.0, "absorption_of_a_small_sphere_in_water_um2_per_um3": {"400 to 700 nm": 16, "700 to 1350 nm": 7.7}, "mean_interband_ε2_from_800_to_2500_nm": 22}, "ground_state": {"method": "r²SCAN", "program": "dft", "energy_above_hull_meV_per_atom": 13, "magnetic_order": "none"}, "notes_on_the_results": {"notes": ["The free electrons' plasma energy is 3.46 eV (4.3 along b, 3.7 nearly perpendicular to the bc plane and 2.0 at 4° from c). The plasmon is given for light polarised in the direction in which the crystal conducts best. That polarisation's ε₁ first rises through zero at 1.12 eV, but with an ε₂ of 17 that is too damped to count as a plasmon. The lowest zero that is sharp, or has little loss, is the plasmon at 13.92 eV.", "For light polarised in the direction in which the crystal conducts best, the ε₂ of the transitions between bands is already over 1 at 0.3 eV, the lowest energy that is looked at, so no onset is given. A clear window, in which it stays under 1 just above the plasmon, is looked for only where the plasmon lies under 5 eV.", "At 633 nm, by axis, ε is 1.5 + 9.3i along b, 3.0 + 17i nearly perpendicular to the bc plane and 8.1 + 12i at 7° from c. Depending on the polarisation, the reflectance runs from 35 to 50%, a contrast of 14 points by the unrounded values.", "The absorption of a small sphere of it in water has no strong, clear peak between 0.5 and 5 eV, but rises to 58 μm² per μm³ by 5 eV. The sphere's plasmon needs ε₁ near −3.5 and a small ε₂.", "From 3.03 eV to 6.71 eV, ε₁ is negative for one polarisation and positive for another, and that is the widest of several such stretches. But to count as hyperbolic it has to be larger in size than ε₂ in both, and no such range is 0.05 eV wide. Within that stretch it comes nearest at 4.57 eV, where ε is −3.6 + 8.3i at 22° from a and 3.1 + 7.1i along b."]}, "run_times": {"this_property": ["r²SCAN single point with independent-particle optics (7 atoms, 480 k-points, 240-point k-mesh for the optics, 102 bands, k·p interpolation between the k-points): 1.9 min on 4 vCPUs (AMD EPYC)."]}}